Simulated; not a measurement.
{"title": "A matched pair for the selective deposition of HfO₂: Hf(NEtMe)₄, with AcOH as the inhibitor, on Ru(0001) and on HfO₂", "precursor": "Hf(NEtMe)₄ [tetrakis(ethylmethylamido)hafnium]", "inhibitor": "AcOH [acetic acid]", "co-reactant": "H₂O [water]", "series": ["Selective deposition: each precursor, after AcOH [acetic acid], on two surfaces. The first is bare Ru(0001), and the second is amorphous HfO₂ with 6.7 OH per nm²", "Selective deposition: Hf(NEtMe)₄ [tetrakis(ethylmethylamido)hafnium], after each inhibitor, on two surfaces. The first is bare Ru(0001), and the second is amorphous HfO₂ with 6.7 OH per nm²"], "method": "Plane-wave PAW DFT, on periodic slabs. Learned potentials quenched any glass and proposed the poses and paths, and r²SCAN+rVV10 refined the lowest, so it gives the structures, bond lengths and charges. The other functionals' energies are single points on those structures, with hybrids only where the slab has a gap. A lower pose or path may exist, and only a few sorts of first reaction were searched. On a layer those were up to three sorts at what is left of the surface, and one attack on the inhibitor.", "known_errors": "Such calculations failed our test of whether they predict a measured selectivity. A kinetic rule, which we fixed beforehand, turned their energies into a call of growth on one surface, on the other, or with no selectivity. It was right for 22 of 50 published cases (44%), where always saying “no selectivity” is right for 25. Of the 25 selective cases it got 6 and had 3 backwards, and it called 9 of the other 25 selective. Where all the functionals agreed it was right for 19 of 38. On 24 further cases it got 11, as does that same guess. This tests the slabs, the energies and that rule together, and says nothing of any one energy's accuracy. The simpler comparisons of rates that are given here weren't tested themselves, and neither they nor the methods' agreement should be read as a forecast of whether or where a film grows. Each surface is one small, ideal patch, which is taken to stay as it is. A rate is that of the most reactive site that was found, however scarce, so a face with few such sites can seem as reactive as one with many. Steps, grain boundaries, dirt, later reactions, the precursor's decomposition in the gas and the growth of nuclei are left out, so a ratio of first steps' rates isn't a film's selectivity. This method's transition states missed our check against measurements: r²SCAN+rVV10 put 18 of 19, mostly of small molecules on silicon and metals, lower against the gas than experiments do, and was off by 0.38 eV on average (76% of their mean size, or 3.7 decades in a rate at 250 °C), and rev-vdW-DF2 by 0.30 eV (59%). A second check judged r²SCAN+rVV10's mean errors by pass marks that we fixed beforehand. Its measurements are mostly of small molecules, and its desorptions mostly of weakly bound ones, near 200 K. The 55 free-energy barriers to desorption from metals were 22% off, mostly too high, which passes, but is no better than guessing one value for all (rev-vdW-DF2 was 30% off, mostly too low, and misses). Without Au and Ag r²SCAN+rVV10's error is 32%, which would miss. The 31 on bare oxides and graphite were 18% off, which passes (rev-vdW-DF2 was 29% off, and misses). The 20 prefactors of desorption were 1.5 decades off, mostly too high, which only just passes, but is no better than guessing one value for all. The 16 free-energy barriers to a first reaction on metals were 26% off, mostly too low, which misses (rev-vdW-DF2 was 26% off, mostly too low, and misses). The 14 free-energy barriers to a layer's decomposition on metals were 51% off, mostly too high, which misses, and is no better than guessing one value for all (rev-vdW-DF2 was 50% off, and misses). The worst was four times too high, in a perfect layer that left its fragments no free site, and 3 more layers gave no value. The 10 chances that a precursor reacts at a collision were 4.2 decades off, too high in 8, which misses, and is no better than guessing one value for all (rev-vdW-DF2 was 4.0 decades off, too high in 8, and misses). About half of those references are our estimates from the dose that saturates a face, whereas the calculation is for its best site. The 12 chances that H₂ or CH₄ reacts at a collision with a metal were 1.6 decades off, too high in 12, which passes (rev-vdW-DF2 was 1.0 decades off, too high in 10, and passes). The 43 full layers' densities were 27% off, which misses. On metals the outcome was right for 42 of 43 molecules that react on heating, and 18 of 27 that leave whole, which misses. Another 5 of its slowest cases hadn't ended. No rate was checked for a precursor of Mo, Ru or Hf, on a native oxide, or for any precursor on a layer.", "definitions": "Energies are electronic ones, in eV, with no zero-point term. A binding energy, a top and a reaction energy count from the surface and the molecule apart, and are negative where they lie lower. A reaction's top is its highest saddle, or what stands in for one, and its products may lie higher still. Its barrier is that top above the whole molecule's bound state, as it's given. No barrier was searched between that state and the gas or a path's start, so the desorption barrier is taken as the binding's size. A reaction's values are those of the site where its path was followed, and its product may lie lower at another. A table of the fastest reaction's rates takes each method's own fastest at each temperature. But on a layer each reaction's way in from the gas was followed too, and gives the top where it's the harder step. A layer's loss counts from the intact layer, with any co-reactant apart. It's that of one of the better-held molecules, so a weaker one may go sooner, and the last ones later. A method that has no value for it is given r²SCAN+rVV10's in the fates. Those and the uptakes are a freshly dosed layer's, before any co-reactant. A star marks what is bound to the surface, and ·H a molecule or ligand that has taken up a hydrogen.", "rates": {"about": "Rates are by transition-state theory, from each named method's energies on r²SCAN+rVV10's structures, with a value for each temperature. The spread is the range of the methods' logarithms. rev-vdW-DF2 and optB88-vdW are close kin, so their agreement shows little. Gases are ideal, with their translation, rigid rotation, symmetry number and spin. Calculated vibrations are r²SCAN+rVV10's harmonic ones, of the whole molecule and of the surface's light atoms that it engages. A small imaginary one counts as real, and any under 50 cm⁻¹ is raised to that. Estimated vibrations come from a rule of ours, which turns a gas's rigid motions into soft vibrations and is fitted to calculated ones, so their prefactors are only typical ones. On 919 calculated states, most of them outside that fit, it misses the free energy's thermal part by 12% on average (about 13-fold in a rate at 280 °C), and by far more with bulky ligands, so it's shifted to match a like calculated state where there is one. For a bulky precursor that is bonded or reacting on an insulator's layer, that shift instead comes from fits of ours to how tightly its structure is held, made on about 4,000 calculated states. With each face left out in turn, they miss those states' thermal part by 5% on average (about threefold in a rate at 250 °C). They're less sure in the most crowded states, and at a top that is no saddle. On a conductor's layer the same fits are used, and are less sure, since they were made on insulators. They're corrected there by half of their mean miss on the clean face, for that precursor or else for others. Every site is taken to cover 0.2 nm², to match the calculated one, to ignore its neighbours and to trap each molecule that strikes it while it's empty. Desorption follows from that by detailed balance. “At once” marks a constant over kT/h, about 10¹³ s⁻¹, where this theory fails and no spread is given. A reaction's rate is how fast an unreacted site is converted for good, if that were its only reaction. A product can fall back until its by-product leaves, or until a further step uses it up, which is assumed to take a second. Only the time that a site spends unreacted is counted, so a rate can exceed that step's. A reaction with no barrier, whose product lies below the bound molecule, is taken straight from the gas, with no wait as that molecule, so its rate is an upper limit. A layer's group that leaves as a molecule counts as lost only once it's in the gas. An H atom that splits off an arriving molecule on a metal is assumed not to return. The rate includes the wait for a molecule, so it can't exceed the collisions, and methods that all reach that limit may still differ on the barrier. Tunnelling, other conformers and a weakly bound molecule's free gliding are left out, so the spread isn't the whole error. These are single steps on an ideal face, and not rates of growth.", "celsius": [150, 250, 350], "pressures_Pa": {"precursor": 10, "inhibitor": 100, "co-reactant": 100}}, "surfaces": {"Ru(0001)": {"is": "bare Ru(0001)", "work_function_eV": {"r²SCAN+rVV10": 5.15}}, "HfO₂": {"is": "amorphous HfO₂ with 6.7 OH per nm²", "note": "This is one patch of 1.2 nm² of one glass, whose sites differ from each other and from other patches'.", "slab's_band_edges_from_the_vacuum_eV": {"r²SCAN+rVV10": {"highest_filled": -5.69, "lowest_empty": -1.4}, "HSE06-D3(BJ)": {"highest_filled": -6.39, "lowest_empty": -1.07}}}}, "precursor_on_the_clean_surfaces": {"Ru(0001)": {"cell": "1.01 nm², 64 atoms before the gas, 3×3 k-points and 510 eV", "doubts": ["Some of these results are doubtful; see the notes after them."], "whole_molecule": {"held_by": "3 bonds between its Hf and the face's Ru and 3 bonds between its N and the face's Ru", "shortest_distances_Å": {"its Hf to the face's Ru": 2.86, "its N to the face's Ru": 2.24}, "its_most_stretched_bond": "Hf–N, by 5%", "bader_charge_of_the_bound_molecule_e": 0.02, "binding_energy_eV": {"r²SCAN+rVV10": -3.86, "rev-vdW-DF2": -3.09, "optB88-vdW": -3.1, "spread": "0.77 eV (20%)"}, "vibrations": "calculated", "desorption": {"log10_prefactor_per_second_at_250_C": 23.8, "log10_rate_constant_per_second": {"r²SCAN+rVV10": [-22.4, -13.5, -7.6], "rev-vdW-DF2": [-13.2, -6.1, -1.3], "optB88-vdW": [-13.3, -6.2, -1.4], "spread": [9.2, 7.4, 6.3]}}}, "fastest_reaction_by_r²SCAN+rVV10_at_250_C": {"equation": "Hf(NEtMe)₄ → C₁₂H₃₁HfN₄* + H*, by C–H scission", "doubts": ["Some of these results are doubtful; see the notes after them."], "sort": "scission of one of its C–H bonds", "lengths_at_its_top_Å": {"C–H, parting": 1.52}, "bader_charge_of_the_gas's_atoms_at_its_end_e": -0.46, "vibrations": "calculated", "log10_prefactor_per_second_at_250_C": 13.1, "notes_on_the_results": {"doubts": ["On its path the molecule comes near its periodic image, so the values include that contact."]}}, "other_reactions": [{"equation": "Hf(NEtMe)₄ → Hf(NEtMe)₃* + NEtMe*", "doubts": ["Some of these results are doubtful; see the notes after them."], "notes_on_the_results": {"doubts": ["At 250 °C its product mostly falls back.", "Its top is a saddle that a separate search of ours found, and wasn't converged again here.", "On its path the molecule comes near its periodic image, so the values include that contact."]}}], "notes_on_the_results": {"doubts": ["The bound molecule comes within 2.4 Å of its periodic image, so its energy includes that contact."]}}, "HfO₂": {"cell": "1.19 nm², 105 atoms before the gas, 1×1 k-points and 540 eV", "doubts": ["Some of these results are doubtful; see the notes after them."], "whole_molecule": {"held_by": "1 bond between its Hf and the face's O, 1 bond between its N and the face's Hf and 1 hydrogen bond between its N and the face's H", "shortest_distances_Å": {"its Hf to the face's O": 2.15, "its N to the face's Hf": 2.41, "its N to the face's H": 1.9}, "its_most_stretched_bond": "Hf–N, by 13%", "bader_charge_of_the_bound_molecule_e": 0.06, "binding_energy_eV": {"r²SCAN+rVV10": -2.19, "rev-vdW-DF2": -1.8, "optB88-vdW": -2.23, "HSE06-D3(BJ)": -2.26, "ωB97M-V": -2.36, "spread": "0.56 eV (26%)"}, "vibrations": "calculated", "desorption": {"log10_prefactor_per_second_at_250_C": 23.3, "log10_rate_constant_per_second": {"r²SCAN+rVV10": [-1.6, 3.2, 6.4], "rev-vdW-DF2": [3.2, 7.0, 9.6], "optB88-vdW": [-2.0, 2.9, 6.1], "HSE06-D3(BJ)": [-2.3, 2.6, 5.9], "ωB97M-V": [-3.5, 1.6, 5.1], "spread": [6.7, 4.5]}}}, "fastest_reaction_by_r²SCAN+rVV10_at_250_C": {"equation": "O–H* + Hf(NEtMe)₄ → O–Hf(NEtMe)₃* + HNEtMe", "doubts": ["Some of these results are doubtful; see the notes after them."], "sort": "exchange of its NEtMe with the face's O–H", "lengths_at_its_top_Å": {"O–H, parting": 1.12, "H–N, forming": 1.46, "Hf–O, forming": 2.67}, "reaction_energy_with_the_by_product_in_the_gas_eV": {"r²SCAN+rVV10": -2.32, "rev-vdW-DF2": -1.95, "optB88-vdW": -2.33, "HSE06-D3(BJ)": -2.55, "ωB97M-V": -2.5, "spread": "0.60 eV (26%)"}, "vibrations": "calculated", "log10_prefactor_per_second_at_250_C": 12.3, "notes_on_the_results": {"doubts": ["On its path the molecule comes near its periodic image, so the values include that contact."]}}, "other_reactions": [{"equation": "Hf(NEtMe)₄ → HfC₁₂H₃₂N₄(H)*, with what it took from the face in brackets", "doubts": ["Its top is the highest structure on the lowest way through all that DFT's search calculated, and may be no true saddle."]}, {"equation": "Hf(NEtMe)₄ → Hf(NEtMe)₃* + NEtMe*", "notes_on_the_results": {"doubts": ["At 250 °C its product mostly falls back."]}}], "notes_on_the_results": {"doubts": ["The bound molecule comes within 2.6 Å of its periodic image, so its energy includes that contact.", "The face has rearranged under the bound molecule, in that 1 of its Hf–O bonds parted. The binding includes that, and no barrier to it was searched for."]}}}, "inhibitor_on_the_clean_surfaces": {"Ru(0001)": {"cell": "1.01 nm², 64 atoms before the gas, 3×3 k-points and 540 eV", "whole_molecule": {"held_by": "1 bond between its O and the face's Ru", "shortest_distances_Å": {"its O to the face's Ru": 2.15}, "its_most_stretched_bond": "O–H, by 4%", "bader_charge_of_the_bound_molecule_e": -0.04, "binding_energy_eV": {"r²SCAN+rVV10": -1.11, "rev-vdW-DF2": -0.92, "optB88-vdW": -0.95, "spread": "0.19 eV (17%)"}, "vibrations": "calculated", "desorption": {"log10_prefactor_per_second_at_250_C": 16.7, "log10_rate_constant_per_second": {"r²SCAN+rVV10": [4.2, 6.6, 8.2], "rev-vdW-DF2": [6.4, 8.4, 9.7], "optB88-vdW": [6.1, 8.1, 9.5], "spread": [2.2, 1.8, 1.5]}}}, "fastest_reaction_by_r²SCAN+rVV10_at_250_C": {"equation": "AcOH → OAc* + H*, by O–H scission", "doubts": ["Some of these results are doubtful; see the notes after them."], "sort": "scission of its O–H bond", "lengths_at_its_top_Å": {"O–H, parting": 1.25}, "bader_charge_of_the_gas's_atoms_at_its_end_e": -0.89, "reaction_energy_eV": {"r²SCAN+rVV10": -2.26, "rev-vdW-DF2": -1.93, "optB88-vdW": -1.94, "spread": "0.33 eV (15%)"}, "vibrations": "calculated and estimated", "log10_prefactor_per_second_at_250_C": 12.8, "notes_on_the_results": {"doubts": ["Its reaction energy is that of a lower form of the product, to which no way was calculated."]}}, "other_reactions": [{"equation": "AcOH → C₂H₃O₂* + H*, by C–H scission", "doubts": ["Some of these results are doubtful; see the notes after them."], "r²SCAN+rVV10": {"reaction_energy_eV": -1.68}, "notes_on_the_results": {"doubts": ["Its reaction energy is that of a lower form of the product, to which no way was calculated."]}}]}, "HfO₂": {"cell": "1.19 nm², 105 atoms before the gas, 1×1 k-points and 540 eV", "whole_molecule": {"held_by": "1 bond between its O and the face's Hf and 1 hydrogen bond between its H and the face's O", "shortest_distances_Å": {"its O to the face's Hf": 2.34, "its H to the face's O": 1.51}, "its_most_stretched_bond": "O–H, by 7%", "bader_charge_of_the_bound_molecule_e": -0.03, "binding_energy_eV": {"r²SCAN+rVV10": -1.33, "rev-vdW-DF2": -1.14, "optB88-vdW": -1.29, "HSE06-D3(BJ)": -1.31, "ωB97M-V": -1.31, "spread": "0.19 eV (14%)"}, "vibrations": "calculated", "desorption": {"log10_prefactor_per_second_at_250_C": 17.5, "log10_rate_constant_per_second": {"r²SCAN+rVV10": [2.5, 7.3], "rev-vdW-DF2": [4.8, 7.2, 8.9], "optB88-vdW": [3.0, 5.8, 7.7], "HSE06-D3(BJ)": [2.8, 5.6, 7.5], "ωB97M-V": [2.7, 5.6, 7.5]}}}, "fastest_reaction_by_r²SCAN+rVV10_at_250_C": {"equation": "OH* + AcOH → OAc* + H₂O", "sort": "condensation of its O–H with the face's O–H group", "lengths_at_its_top_Å": {"O–H, parting": 1.2, "H–O, forming": 1.23, "Hf–O, forming": 2.49}, "reaction_energy_with_the_by_product_in_the_gas_eV": {"r²SCAN+rVV10": -0.66, "rev-vdW-DF2": -0.55, "optB88-vdW": -0.63, "HSE06-D3(BJ)": -0.63, "ωB97M-V": -0.67, "spread": "0.12 eV (18%)"}, "desorption_barrier_of_the_by_product_eV": {"r²SCAN+rVV10": 0.53, "rev-vdW-DF2": 0.41, "optB88-vdW": 0.46, "HSE06-D3(BJ)": 0.51, "ωB97M-V": 0.46, "spread": "0.12 eV (23%)"}, "vibrations": "calculated and estimated", "log10_prefactor_per_second_at_250_C": 13.1}, "other_reactions": [{"equation": "AcOH → OAc* + H*, by O–H scission", "r²SCAN+rVV10": {"reaction_energy_eV": -1.57}, "notes_on_the_results": {"doubts": ["No barrier was found.", "At 250 °C its product mostly falls back."]}}]}}, "inhibitor_layers": {"Ru(0001)": {"form": "a layer of C₂H₃O₂ from AcOH, held by O–Ru bonds (AcOH → C₂H₃O₂* + ½ H₂)", "molecules_in_the_cell": 12, "molecules_per_nm2": 7.6, "height_Å": 4.6, "bonds_to_the_face": {"O–Ru": {"for_each_molecule": 2.0, "mean_Å": 2.08}}, "share_of_the_face_hidden_from_above": 0.99, "widest_opening_from_above_Å": 0.4, "widest_opening_with_one_missing_Å": 2.1, "energy_of_adding_the_first_eV": {"r²SCAN+rVV10": -1.55, "rev-vdW-DF2": -1.35, "optB88-vdW": -1.44, "spread": "0.20 eV (13%)"}, "loss_by_heat": {"equation": "C₂H₃O₂* → C₂H₃O* + O*", "doubts": ["An acid's layer on a metal may also decompose by C–H scission, which wasn't searched, and so may go far sooner than this.", "Some of these results are doubtful; see the notes after them."], "reaction_energy_eV": {"r²SCAN+rVV10": 2.07, "rev-vdW-DF2": 2.01, "optB88-vdW": 2.04, "spread": "0.06 eV (3%)"}, "vibrations": "calculated and estimated", "log10_rate_of_crossing_its_top_per_molecule_per_second": {"r²SCAN+rVV10": [-19.1, -12.9, -8.7], "rev-vdW-DF2": [-18.3, -12.3, -8.2], "optB88-vdW": [-19.3, -13.0, -8.8], "spread": [1.0, 0.7, 0.6]}, "notes_on_the_results": {"doubts": ["By r²SCAN+rVV10 at 250 °C its product mostly falls back, so its rate of crossing is an upper limit on its decomposing by this path.", "In C₂H₃O₂* → C₂H₃O* + O* nothing was followed to the gas. Its products lie where the path ended, which may be far above their lowest places. So the molecule may decompose nearly as fast as it crosses that top."]}}, "loss_by_H₂O": {"equation": "C₂H₃O₂* + H₂O → AcOH + OH*", "doubts": ["Some of these results are doubtful; see the notes after them."], "note": "In r²SCAN+rVV10 its top is crossed far faster than this, and the rate is set by the escape of what leaves.", "reaction_energy_with_the_by_product_adsorbed_eV": {"r²SCAN+rVV10": 0.48, "rev-vdW-DF2": 0.65, "optB88-vdW": 0.63, "spread": "0.17 eV (35%)"}, "reaction_energy_with_the_by_product_in_the_gas_eV": {"r²SCAN+rVV10": 1.57, "rev-vdW-DF2": 1.38, "optB88-vdW": 1.5, "spread": "0.19 eV (12%)"}, "vibrations": "calculated", "log10_rate_per_molecule_per_second": {"r²SCAN+rVV10": [-10.6, -7.1, -4.7], "rev-vdW-DF2": [-8.4, -5.7, -4.3], "optB88-vdW": [-9.8, -6.5, -4.5], "spread": [2.2, 1.4, 0.4]}, "notes_on_the_results": {"doubts": ["This is of H₂O's binding. The face has rearranged under the bound molecule, in that 1 of its Ru–O bonds parted. The binding includes that, and no barrier to it was searched for."]}}}, "HfO₂": {"height_Å": 2.2, "bonds_to_the_face": {"C–Hf": {"for_each_molecule": 0.2, "mean_Å": 2.74}, "O–Hf": {"for_each_molecule": 2.4, "mean_Å": 2.26}}, "share_of_the_face_hidden_from_above": 0.95, "widest_opening_with_one_missing_Å": 1.4, "energy_of_adding_the_first_eV": {"r²SCAN+rVV10": -0.66, "rev-vdW-DF2": -0.55, "optB88-vdW": -0.63, "HSE06-D3(BJ)": -0.63, "ωB97M-V": -0.67, "spread": "0.12 eV (18%)"}, "loss_by_H₂O": {"equation": "C₂H₃O₂* + H₂O → AcOH + OH*", "doubts": ["Where a top has no imaginary vibration, its softest one is taken as the reaction's.", "Some of these results are doubtful; see the notes after them."], "reaction_energy_with_the_by_product_in_the_gas_eV": {"r²SCAN+rVV10": 0.88, "rev-vdW-DF2": 0.72, "optB88-vdW": 0.86, "ωB97M-V": 0.97}, "vibrations": "calculated", "log10_rate_per_molecule_per_second": {"r²SCAN+rVV10": [-5.6, -4.2, -3.2], "rev-vdW-DF2": [-6.4, -4.9, -3.8], "optB88-vdW": [-5.7, -4.3, -3.3], "HSE06-D3(BJ)": [-6.5, -5.0, -3.9], "ωB97M-V": [-6.0, -4.5, -3.5], "spread": [0.9, 0.7]}, "notes_on_the_results": {"doubts": ["Another proposed path, which might be lower, came to nothing in DFT.", "Its top has no imaginary vibration among the atoms that were moved, so it's very flat, or needs more of the face to move.", "The layer is crowded, in that its weakest molecule gains 0.8 eV less than a lone one in r²SCAN+rVV10. Any one molecule's loss can relieve that, so a fast loss may only thin the layer."]}}, "notes_on_the_results": {"doubts": ["At 200 °C, with the inhibitor at 100 Pa and what it gives off at 0.1 Pa, this layer's free energy is about 0.3 eV a cell above that of a layer of 7 molecules, by r²SCAN+rVV10 and a lone molecule's thermal terms. So it would fill only with more of the inhibitor, or less of that gas."]}}}, "precursor_on_a_full_layer": {"Ru(0001)": {"cell": "1.57 nm², with 184 atoms in the slab and its layer, 2×2 k-points and a cutoff of 540 eV", "doubts": ["Some of these results are doubtful; see the notes after them."], "whole_molecule": {"held_by": "no bond or hydrogen bond, going by distances", "shortest_distances_Å": {"its H to an inhibitor's H": 2.24}, "height_of_its_Hf_above_the_undisturbed_layer's_highest_heavy_atom_Å": 4.4, "bader_charge_of_the_bound_molecule_e": 0.01, "binding_energy_eV": {"r²SCAN+rVV10": -0.72, "rev-vdW-DF2": -0.58, "optB88-vdW": -0.92, "spread": "0.34 eV (47%)"}, "vibrations": "estimated", "desorption": {"log10_rate_constant_per_second": {"r²SCAN+rVV10": ["at once", "at once", "at once"], "rev-vdW-DF2": ["at once", "at once", "at once"], "optB88-vdW": [10.8, 12.7, "at once"]}}}, "notes_on_the_results": {"doubts": ["The search moved inhibitors by up to 1.9 Å across the face, and the energies include that. No barrier to those moves was calculated, so the layer may block more than this shows."]}}}, "precursor_on_a_layer_with_one_molecule_missing": {"Ru(0001)": {"cell": "1.57 nm², with 177 atoms in the slab and its layer, 2×2 k-points and a cutoff of 540 eV", "whole_molecule": {"held_by": "no bond or hydrogen bond, going by distances", "shortest_distances_Å": {"its H to an inhibitor's H": 2.2}, "height_of_its_Hf_above_the_undisturbed_layer's_highest_heavy_atom_Å": 3.9, "bader_charge_of_the_bound_molecule_e": 0.01, "binding_energy_eV": {"r²SCAN+rVV10": -0.74, "rev-vdW-DF2": -0.6, "optB88-vdW": -0.94, "spread": "0.34 eV (46%)"}, "vibrations": "estimated", "desorption": {"log10_rate_constant_per_second": {"r²SCAN+rVV10": [12.9, "at once", "at once"], "rev-vdW-DF2": ["at once", "at once", "at once"], "optB88-vdW": [10.6, 12.5, "at once"]}}}, "fastest_reaction_by_r²SCAN+rVV10_at_250_C": {"equation": "Hf(NEtMe)₄ → C₁₂H₃₁HfN₄* + H*, by C–H scission", "doubts": ["Some of these results are doubtful; see the notes after them."], "sort": "scission of one of its C–H bonds", "lengths_at_its_top_Å": {"C–H, parting": 1.68}, "reaction_energy_eV": {"r²SCAN+rVV10": 0.22, "rev-vdW-DF2": 0.6, "optB88-vdW": 0.29, "spread": "0.38 eV (173%)"}, "vibrations": "estimated", "log10_prefactor_per_second_at_250_C": 12.1, "notes_on_the_results": {"doubts": ["By r²SCAN+rVV10 at 250 °C its H could return within a second, so its rate holds only if that H is carried off."]}}}, "HfO₂": {"cell": "1.19 nm², with 140 atoms in the slab and its layer, 1×1 k-points and a cutoff of 540 eV", "doubts": ["Some of these results are doubtful; see the notes after them."], "not_searched": ["The clean face's reaction Hf(NEtMe)₄ → Hf(NEtMe)₃* + NEtMe* wasn't searched here."], "whole_molecule": {"held_by": "bonding of its Hf to an inhibitor's O", "shortest_distances_Å": {"its Hf to an inhibitor's O": 2.29}, "height_of_its_Hf_above_the_undisturbed_layer's_highest_heavy_atom_Å": 1.5, "bader_charge_of_the_bound_molecule_e": -0.01, "binding_energy_eV": {"r²SCAN+rVV10": -0.9, "rev-vdW-DF2": -0.66, "optB88-vdW": -1.15, "HSE06-D3(BJ)": -0.86, "ωB97M-V": -1.13, "spread": "0.49 eV (54%)"}, "vibrations": "estimated", "desorption": {"log10_rate_constant_per_second": {"r²SCAN+rVV10": [12.0, "at once", "at once"], "rev-vdW-DF2": ["at once", "at once", "at once"], "optB88-vdW": [9.1, 11.5, 13.1], "HSE06-D3(BJ)": [12.5, "at once", "at once"], "ωB97M-V": [9.3, 11.6, "at once"]}}}, "fastest_reaction_by_r²SCAN+rVV10_at_250_C": {"equation": "Hf(NEtMe)₄ → HfC₁₂H₃₂N₄(H)*, with what it took from the face in brackets", "sort": "a reaction in which the face's O–H bond parts", "lengths_at_its_top_Å": {"O–H, parting": 1.14, "N–H, forming": 1.55}, "reaction_energy_eV": {"r²SCAN+rVV10": -1.64, "rev-vdW-DF2": -1.33, "optB88-vdW": -1.92, "HSE06-D3(BJ)": -1.54, "ωB97M-V": -1.9, "spread": "0.59 eV (36%)"}, "vibrations": "calculated and estimated", "log10_prefactor_per_second_at_250_C": 11.3}, "other_reactions": [{"equation": "[C₂H₃O₂]* + Hf(NEtMe)₄ → NEtMe* + [C₂H₃O₂]Hf(NEtMe)₃*, where the inhibitor's group is in square brackets", "doubts": ["Some of these results are doubtful; see the notes after them."], "r²SCAN+rVV10": {"reaction_energy_eV": 0.51}, "notes_on_the_results": {"doubts": ["At 250 °C its product mostly falls back.", "Its saddle wasn't followed down to the reactants and the products.", "Other bonds changed too, or an inhibitor was pushed up, and the energies include that."]}}], "notes_on_the_results": {"doubts": ["The bound precursor comes within 2.6 Å of its periodic image, so its energy includes that contact."]}}}, "run_times": {"about": "Measured hours of all the calculations that this pair draws on, most of which other records share. A card is a GPU.", "programs": ["dft", "dft", "PET-MAD-S 1.6.0", "dft-python", "simple-dftd3 1.7"], "r²SCAN+rVV10": {"core_hours": 2156.2}, "rev-vdW-DF2": {"core_hours": 263.6}, "optB88-vdW": {"core_hours": 245.76}, "HSE06-D3(BJ)": {"core_hours": 100.84, "card_hours": 0.23}, "ωB97M-V": {"core_hours": 346.45, "card_hours": 0.48}, "searches, and other runs": {"core_hours": 990.21, "card_hours": 0.38}}}